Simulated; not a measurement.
{"formula": "Ni6SnTe2", "space_group": "I4mm", "property": "Mössbauer parameters", "of": {"nucleus": "119Sn"}, "method": {"name": "r²SCAN", "program": "dft", "known_error": "In our tests its isomer shifts missed 27 measured ones by 0.12 mm/s on average, and its splittings were typically a quarter off, and too large for tin(II)."}, "notes": ["The parameters are for atoms at rest. Velocities are for the γ ray of 23.87 keV. The splitting has the sign of eQVzz, for the excited level's tabulated quadrupole moment Q of −132 mb (Stone, IAEA, INDC(NDS)-0833, 2021).", "The hyperfine field rests on the calculated magnetic order, leaves out its orbital and dipolar parts, and isn't given as a value. At Sb in Pd₂MnSb it was 15% too large (Phys. Rev. C 13, OSTI 7362589).", "The isomer shift is against CaSnO₃ or SnO₂, from the density at the nucleus by a straight line that is fitted to the measured shifts of 27 sites. How well it ranks similar crystals hasn't been tested.", "Spin–orbit coupling is left out, which can move the gradients at and beside Sn and Te. In our tests it moved some heavy elements' by next to nothing, and Bi's in Bi₂Se₃ by over half.", "The gradients are those of the magnetic state, whose order, uneven filling of the orbitals or slight distortion can give a site a gradient or an asymmetry that the structure's symmetry forbids."], "caution": "The crystal's structure or ground state is in some doubt; see the notes after the results.", "structure": {"cell": {"a": 3.77, "c": 19.149}, "sites": [["Ni", "2a", 0, 0, 0], ["Ni", "2a", 0, 0, 0.307], ["Ni", "4b", 0, 0.5, 0.0929], ["Ni", "4b", 0, 0.5, 0.4053], ["Sn", "2a", 0, 0, 0.4984], ["Te", "2a", 0, 0, 0.1763], ["Te", "2a", 0, 0, 0.8161]], "relaxed_in": "r²SCAN", "starting_structure": "a calculated one from the Materials Project"}, "values": {"sites": {"Sn": {"isomer_shift_mm_per_s": 1.3, "quadrupole_splitting_mm_per_s": 0.23, "Vzz_1e21_V_per_m2": -2.81, "asymmetry": 0, "Vzz_axis": "along c", "contact_hyperfine_field_T": null}}}, "ground_state": {"method": "r²SCAN", "program": "dft", "energy_above_hull_meV_per_atom": 38, "magnetic_order": "ferromagnetic", "kind_of_order_is_decided_in_this_method": false}, "notes_on_the_results": {"notes": ["At Sn the calculation gives a contact hyperfine field of −0.3 T, counted as positive along the crystal's net spin moment.", "By Löwdin's projections, Sn's valence shell holds 1.44 s and 3.16 p electrons, of which the p orbital along the axis of Vzz holds 1.09 electrons, and the two across it 1.03 each on average. These counts move charge from anions to cations, so they compare only between sites with like neighbours, and to about 0.03 electron. In our tests an imbalance of under 0.2 electron followed the gradient poorly. In a few test crystals an s electron was worth about +3.6 mm/s of shift, and a p electron −0.4.", "The remaining notes are on the crystal's structure and ground state.", "The magnetic order is undecided, since the lowest states are too close to rank with confidence. DFT often gives a metal weak moments that the real one lacks, so this one's may not be real."]}, "run_times": {"this_property": ["r²SCAN single point with electric field gradients, 2 runs (9 atoms, spin-polarised): 2.7 min (1,600 k-points) and 4.1 min (3,125 k-points) on 16 vCPUs (AMD EPYC).", "r²SCAN single point (9 atoms, 784 k-points, spin-polarised): 1.8 min on 16 vCPUs (AMD EPYC).", "Together these used 2.3 vCPU-hours."]}}